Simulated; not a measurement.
{"formula": "Mg5Zn3", "space_group": "I4/mcm", "property": "orbital make-up of the electronic states", "method": {"name": "r²SCAN, with Löwdin's projections of the states", "program": "our DFT code", "known_error": "In our tests on 61 crystals, our DFT code and VASP agreed within 0.05 eV on a centre and 1 point on a share nine times in ten, but another choice of orbitals often changes a share by 10 to 60% of itself, and typically moves a centre by 0.1 eV, or by 0.3 for an early metal's d and 0.7 for a metal's p."}, "notes": ["Our DFT code projects the states on free atoms' orbitals, made orthogonal by Löwdin's method, and our own script averages over energy, so counts and shares are approximate.", "A shell's centre is the mean energy of the middle 80% of its filled states, over all its element's atoms, and its marks are the means around their 10% and 90% points. Its count includes its share of the bonds, so a formally empty shell has one too.", "In our tests against measurement (in arXiv:1505.05245 and arXiv:2007.11150), r²SCAN put the d states of Zn and Cd 1.6 to 3.2 eV too high.", "Energies are from the Fermi level, and states are counted down to −17 eV. A shell may have gaps between its marks, so its centre is a mean and needn't be a level. Weight in a distant band can pull a mark far out, and the centre too.", "Densities of states are of both spins, and are converged to about 5%, except beside narrow peaks and in dips. Those at the Fermi level are averaged over about 0.1 eV, so beside a steep edge they take in its tail."], "caution": "Some of these results are doubtful; see the notes after them.", "values": {"filled_shells": {"Zn 3d": {"electrons_per_atom": 10.0, "centre_eV": -7.66, "lower_mark_eV": -8.0, "upper_mark_eV": -7.5}}, "states_at_the_fermi_level_per_eV_per_atom": 0.38, "mean_states_per_eV_per_atom_in_ranges_from_the_fermi_level": {"−1.5 to 0 eV": 0.33, "−0.3 to 0 eV": 0.34, "0 to 0.3 eV": 0.37, "0 to 1.5 eV": 0.36}, "shares_at_the_fermi_level_percent": {"Zn 3d": 1, "the rest": 99}, "states_at_the_fermi_level_per_eV_per_atom_of_its_element": {"Zn 3d": 0.005}}, "structure": {"cell": {"a": 6.966, "c": 12.727}, "sites": [["Mg", "4c", 0, 0, 0], ["Mg", "16l", 0.1664, 0.6664, 0.1509], ["Zn", "4a", 0, 0, 0.25], ["Zn", "8h", 0.3731, 0.8731, 0]], "relaxed_in": "r²SCAN", "starting_structure": "a guess, made by putting other elements into another crystal's structure, and relaxing or resizing it with learned potentials"}, "ground_state": {"method": "r²SCAN", "program": "our DFT code", "energy_above_hull_meV_per_atom": 45, "magnetic_order": "none"}, "notes_on_the_results": {"notes": ["Within 1.5 eV of the Fermi level the density of states, per eV and atom and averaged over about 0.1 eV, is highest (0.42) at +1.40 eV. Within 1.5 eV of the Fermi level it is lowest (0.29) at −0.30 eV.", "The rest of the states lies in shells that aren't named, such as most elements' outer s, or in no orbital, as between the atoms. At the Fermi level it is so large that the named shells are a poor description. Most metals' empty p shells aren't projected on, so their neighbours' counts and shares take in part of that weight.", "The remaining notes are on the crystal's structure and ground state.", "Another structure of this formula, one built by analogy with a form of Mg₅Hg₃, in space group P6_3/mcm, lies 13 meV per atom below the crystal."]}, "run_times": {"this_property": ["Our DFT code, r²SCAN single point with density of states (16 atoms, 6×6×6 k-mesh, 11×11×11 k-mesh for the density of states): 36 s on 16 vCPUs (Intel Xeon)."]}}